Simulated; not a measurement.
{"material": "amorphous Zr₀.₈Mg₀.₂O₁.₅₄N₀.₁₇ on GaN", "family": "amorphous insulators on GaN and silicon carbide", "design": {"channel": "GaN", "host": "Zr", "guest": "Mg", "share": 0.2, "nitrogen": 0.1}, "what": "one periodic stack of amorphous Zr₀.₈Mg₀.₂O₁.₅₄N₀.₁₇ and GaN(0001), with two interfaces", "formula": "Ga120Mg8Zr32H18N128O69", "method": "Quenched from the melt with the learned potential PET-MAD, and partly relaxed in r²SCAN with the channel's inner planes held. The barriers use this stack's line-up, HSE06 edges for the channel, and dielectric-dependent PBE0 edges for the vibrating glass. The channel is two mirrored halves, whose backs are capped with hydrogen and face each other across a gap.", "check_against_measurements": {"summary": "Barriers for holes were compared with 18 photoemission values from three groups, mostly of simple oxides on GaN. A change of insulator within one group's values was 0.63 eV off, against 1.03 eV for predicting no change, but among the metal oxides alone it was hardly better than predicting no change. Barriers for electrons failed the same check (1.6 eV off, no better than no change), and oxynitrides, the interface's own dipole and the other properties are unchecked.", "properties": {"barrier for holes": {"bar": "missed, with an error in a change of 0.63 eV, where 0.5 was allowed and predicting no change gives 1.03", "least_change_taken_as_resolved": "0.65 eV"}}, "failed": {"barrier for electrons": "an error in a change of 1.63 eV, against a bar of 0.50 and 1.60 for predicting no change"}}, "known_limit": "Against 12 measured cases on GaN and SiC, ten of this method's conduction edges were within about 0.8 eV, as often high as low. MgO's was about 3 eV too low, and that of an oxide of Al and Ti 1.5 eV too high. So a change in the barrier for electrons between insulators was no better than predicting none.", "caveats": ["By our own rule, a cell is partly crystallised if its cations' strongest Bragg peak is over half a perfect crystal's. Glassy ones have 0.15 to 0.4 of it, and some lie between.", "The hybrid's gaps of these glasses can miss those of real films by about 2 eV either way. Silica's is 9.9 eV against a measured 8.9 (Afanas'ev and Stesmans, 2000), and MgO's barriers on GaN are 2.3 eV for holes and 0.1 for electrons, against a measured 1.2 and 2.8 (Supardan and colleagues, 2019)."], "against_photoemission": "This very pair wasn't compared. In the check's ZrO₂ on GaN, the insulator's conduction edge over the channel's valence edge is 0.32 eV below one group's measured value, and the barrier for holes is 0.75 eV above one group's measured value. Nitrogen moves the valence edge, and this design may miss by another amount.", "quench_ps": 14.1, "partly_crystallised": false, "strongest_bragg_peak_of_the_cations": 0.246, "barriers_ev": {"electrons": 1.301, "holes": 0.564}, "r2scan_gap_at_one_k_point_ev": 2.279, "largest_force_left_ev_angstrom": 0.056, "structure_from_learned_potential": {"lattice_angstrom": [[9.567, 5.524, 0.0], [-9.567, 5.524, 0.0], [0.0, 0.0, 44.394]], "sites_fractional": [["Ga", 0.9979, 0.4991, 0.6318], ["Ga", 0.1651, 0.8295, 0.6307], ["Ga", 0.9997, 0.999, 0.6328], ["Ga", 0.163, 0.331, 0.6311], ["Ga", 0.3297, 0.6596, 0.6326], ["Ga", 0.3303, 0.1632, 0.6335], ["Ga", 0.4968, 0.4953, 0.6308], ["Ga", 0.6641, 0.8327, 0.63], ["Ga", 0.4957, 0.9994, 0.6302], ["Ga", 0.6658, 0.3298, 0.6301], ["Ga", 0.8303, 0.6641, 0.6318], ["Ga", 0.8317, 0.1659, 0.6328], ["N", 0.1651, 0.6636, 0.6174], ["N", 0.3287, 0.9979, 0.6171], ["N", 0.1652, 0.1646, 0.6182], ["N", 0.3296, 0.4957, 0.6167], ["N", 0.4944, 0.8293, 0.6178], ["N", 0.4969, 0.3275, 0.6174], ["N", 0.663, 0.6643, 0.6173], ["N", 0.8347, 0.0007, 0.6179], ["N", 0.6667, 0.1628, 0.6167], ["N", 0.8322, 0.4993, 0.6174], ["N", 0.9987, 0.8327, 0.618], ["N", 0.9968, 0.3321, 0.6179], ["Ga", 0.1667, 0.6662, 0.5735], ["Ga", 0.3327, 0.0002, 0.5733], ["Ga", 0.1668, 0.1662, 0.5739], ["Ga", 0.3328, 0.4997, 0.5732], ["Ga", 0.4987, 0.8324, 0.5735], ["Ga", 0.4991, 0.3321, 0.5735], ["Ga", 0.6662, 0.6661, 0.5733], ["Ga", 0.8343, 0.0008, 0.5736], ["Ga", 0.6673, 0.1661, 0.5731], ["Ga", 0.8335, 0.5002, 0.5734], ["Ga", 0.9999, 0.8336, 0.5737], ["Ga", 0.9994, 0.3331, 0.5736], ["N", 0.0, 0.5, 0.5591], ["N", 0.1667, 0.8333, 0.5591], ["N", 0.0, 0.0, 0.5591], ["N", 0.1667, 0.3333, 0.5591], ["N", 0.3333, 0.6667, 0.5591], ["N", 0.3333, 0.1667, 0.5591], ["N", 0.5, 0.5, 0.5591], ["N", 0.6667, 0.8333, 0.5591], ["N", 0.5, 0.0, 0.5591], ["N", 0.6667, 0.3333, 0.5591], ["N", 0.8333, 0.6667, 0.5591], ["N", 0.8333, 0.1667, 0.5591], ["Ga", 0.0, 0.5, 0.515], ["Ga", 0.1667, 0.8333, 0.515], ["Ga", 0.0, 0.0, 0.515], ["Ga", 0.1667, 0.3333, 0.515], ["Ga", 0.3333, 0.6667, 0.515], ["Ga", 0.3333, 0.1667, 0.515], ["Ga", 0.5, 0.5, 0.515], ["Ga", 0.6667, 0.8333, 0.515], ["Ga", 0.5, 0.0, 0.515], ["Ga", 0.6667, 0.3333, 0.515], ["Ga", 0.8333, 0.6667, 0.515], ["Ga", 0.8333, 0.1667, 0.515], ["N", 0.1667, 0.6667, 0.5006], ["N", 0.3333, 1.0, 0.5006], ["N", 0.1667, 0.1667, 0.5006], ["N", 0.3333, 0.5, 0.5006], ["N", 0.5, 0.8333, 0.5006], ["N", 0.5, 0.3333, 0.5006], ["N", 0.6667, 0.6667, 0.5006], ["N", 0.8333, 1.0, 0.5006], ["N", 0.6667, 0.1667, 0.5006], ["N", 0.8333, 0.5, 0.5006], ["N", 0.0, 0.8333, 0.5006], ["N", 1.0, 0.3333, 0.5006], ["Ga", 0.1667, 0.6667, 0.4565], ["Ga", 0.3333, 1.0, 0.4565], ["Ga", 0.1667, 0.1667, 0.4565], ["Ga", 0.3333, 0.5, 0.4565], ["Ga", 0.5, 0.8333, 0.4565], ["Ga", 0.5, 0.3333, 0.4565], ["Ga", 0.6667, 0.6667, 0.4565], ["Ga", 0.8333, 1.0, 0.4565], ["Ga", 0.6667, 0.1667, 0.4565], ["Ga", 0.8333, 0.5, 0.4565], ["Ga", 0.0, 0.8333, 0.4565], ["Ga", 1.0, 0.3333, 0.4565], ["N", 0.0, 0.5, 0.4421], ["N", 0.1667, 0.8333, 0.4421], ["N", 0.0, 0.0, 0.4421], ["N", 0.1667, 0.3333, 0.4421], ["N", 0.3333, 0.6667, 0.4421], ["N", 0.3333, 0.1667, 0.4421], ["N", 0.5, 0.5, 0.4421], ["N", 0.6667, 0.8333, 0.4421], ["N", 0.5, 0.0, 0.4421], ["N", 0.6667, 0.3333, 0.4421], ["N", 0.8333, 0.6667, 0.4421], ["N", 0.8333, 0.1667, 0.4421], ["Ga", 0.0, 0.5, 0.398], ["Ga", 0.1667, 0.8333, 0.398], ["Ga", 0.0, 0.0, 0.398], ["Ga", 0.1667, 0.3333, 0.398], ["Ga", 0.3333, 0.6667, 0.398], ["Ga", 0.3333, 0.1667, 0.398], ["Ga", 0.5, 0.5, 0.398], ["Ga", 0.6667, 0.8333, 0.398], ["Ga", 0.5, 0.0, 0.398], ["Ga", 0.6667, 0.3333, 0.398], ["Ga", 0.8333, 0.6667, 0.398], ["Ga", 0.8333, 0.1667, 0.398], ["N", 0.1667, 0.6667, 0.3836], ["N", 0.3333, 1.0, 0.3836], ["N", 0.1667, 0.1667, 0.3836], ["N", 0.3333, 0.5, 0.3836], ["N", 0.5, 0.8333, 0.3836], ["N", 0.5, 0.3333, 0.3836], ["N", 0.6667, 0.6667, 0.3836], ["N", 0.8333, 1.0, 0.3836], ["N", 0.6667, 0.1667, 0.3836], ["N", 0.8333, 0.5, 0.3836], ["N", 0.0, 0.8333, 0.3836], ["N", 1.0, 0.3333, 0.3836], ["H", 0.3333, 1.0, 0.3606], ["H", 0.1667, 0.1667, 0.3606], ["H", 0.3333, 0.5, 0.3606], ["H", 0.5, 0.8333, 0.3606], ["H", 0.6667, 0.6667, 0.3606], ["H", 0.6667, 0.1667, 0.3606], ["H", 0.8333, 0.5, 0.3606], ["H", 0.0, 0.8333, 0.3606], ["H", 1.0, 0.3333, 0.3606], ["Ga", 0.0016, 0.5041, 0.0007], ["Ga", 0.1666, 0.8359, 0.9988], ["Ga", 0.0051, 0.0038, 0.0001], ["Ga", 0.1652, 0.3366, 0.0004], ["Ga", 0.3349, 0.6675, 0.0002], ["Ga", 0.3366, 0.1691, 0.0012], ["Ga", 0.5, 0.5022, 0.002], ["Ga", 0.67, 0.8311, 0.999], ["Ga", 0.5015, 0.998, 0.0005], ["Ga", 0.6711, 0.3375, 0.0007], ["Ga", 0.8373, 0.6705, 0.0013], ["Ga", 0.8352, 0.1679, 0.0003], ["N", 0.1692, 0.6705, 0.0138], ["N", 0.3345, 0.9998, 0.0143], ["N", 0.1704, 0.1718, 0.0142], ["N", 0.3325, 0.5013, 0.0152], ["N", 0.5039, 0.8327, 0.0139], ["N", 0.5023, 0.3358, 0.0147], ["N", 0.6688, 0.6669, 0.0152], ["N", 0.8353, 0.0004, 0.0139], ["N", 0.6677, 0.1667, 0.0142], ["N", 0.8357, 0.503, 0.015], ["N", 0.0031, 0.8374, 0.0148], ["N", 0.999, 0.3361, 0.0149], ["Ga", 0.1672, 0.6675, 0.0582], ["Ga", 0.3332, 0.9994, 0.0584], ["Ga", 0.1671, 0.1675, 0.0585], ["Ga", 0.333, 0.5002, 0.0588], ["Ga", 0.5009, 0.8332, 0.0582], ["Ga", 0.5004, 0.3336, 0.0587], ["Ga", 0.6672, 0.6672, 0.0588], ["Ga", 0.8335, 0.9998, 0.0581], ["Ga", 0.6669, 0.1665, 0.0584], ["Ga", 0.8337, 0.5003, 0.0588], ["Ga", 0.0008, 0.8341, 0.0586], ["Ga", 0.9998, 0.3337, 0.0587], ["N", 0.0, 0.5, 0.0729], ["N", 0.1667, 0.8333, 0.0729], ["N", 0.0, 0.0, 0.0729], ["N", 0.1667, 0.3333, 0.0729], ["N", 0.3333, 0.6667, 0.0729], ["N", 0.3333, 0.1667, 0.0729], ["N", 0.5, 0.5, 0.0729], ["N", 0.6667, 0.8333, 0.0729], ["N", 0.5, 0.0, 0.0729], ["N", 0.6667, 0.3333, 0.0729], ["N", 0.8333, 0.6667, 0.0729], ["N", 0.8333, 0.1667, 0.0729], ["Ga", 0.0, 0.5, 0.117], ["Ga", 0.1667, 0.8333, 0.117], ["Ga", 0.0, 0.0, 0.117], ["Ga", 0.1667, 0.3333, 0.117], ["Ga", 0.3333, 0.6667, 0.117], ["Ga", 0.3333, 0.1667, 0.117], ["Ga", 0.5, 0.5, 0.117], ["Ga", 0.6667, 0.8333, 0.117], ["Ga", 0.5, 0.0, 0.117], ["Ga", 0.6667, 0.3333, 0.117], ["Ga", 0.8333, 0.6667, 0.117], ["Ga", 0.8333, 0.1667, 0.117], ["N", 0.1667, 0.6667, 0.1314], ["N", 0.3333, 1.0, 0.1314], ["N", 0.1667, 0.1667, 0.1314], ["N", 0.3333, 0.5, 0.1314], ["N", 0.5, 0.8333, 0.1314], ["N", 0.5, 0.3333, 0.1314], ["N", 0.6667, 0.6667, 0.1314], ["N", 0.8333, 1.0, 0.1314], ["N", 0.6667, 0.1667, 0.1314], ["N", 0.8333, 0.5, 0.1314], ["N", 0.0, 0.8333, 0.1314], ["N", 1.0, 0.3333, 0.1314], ["Ga", 0.1667, 0.6667, 0.1755], ["Ga", 0.3333, 1.0, 0.1755], ["Ga", 0.1667, 0.1667, 0.1755], ["Ga", 0.3333, 0.5, 0.1755], ["Ga", 0.5, 0.8333, 0.1755], ["Ga", 0.5, 0.3333, 0.1755], ["Ga", 0.6667, 0.6667, 0.1755], ["Ga", 0.8333, 1.0, 0.1755], ["Ga", 0.6667, 0.1667, 0.1755], ["Ga", 0.8333, 0.5, 0.1755], ["Ga", 0.0, 0.8333, 0.1755], ["Ga", 1.0, 0.3333, 0.1755], ["N", 0.0, 0.5, 0.1899], ["N", 0.1667, 0.8333, 0.1899], ["N", 0.0, 0.0, 0.1899], ["N", 0.1667, 0.3333, 0.1899], ["N", 0.3333, 0.6667, 0.1899], ["N", 0.3333, 0.1667, 0.1899], ["N", 0.5, 0.5, 0.1899], ["N", 0.6667, 0.8333, 0.1899], ["N", 0.5, 0.0, 0.1899], ["N", 0.6667, 0.3333, 0.1899], ["N", 0.8333, 0.6667, 0.1899], ["N", 0.8333, 0.1667, 0.1899], ["Ga", 0.0, 0.5, 0.234], ["Ga", 0.1667, 0.8333, 0.234], ["Ga", 0.0, 0.0, 0.234], ["Ga", 0.1667, 0.3333, 0.234], ["Ga", 0.3333, 0.6667, 0.234], ["Ga", 0.3333, 0.1667, 0.234], ["Ga", 0.5, 0.5, 0.234], ["Ga", 0.6667, 0.8333, 0.234], ["Ga", 0.5, 0.0, 0.234], ["Ga", 0.6667, 0.3333, 0.234], ["Ga", 0.8333, 0.6667, 0.234], ["Ga", 0.8333, 0.1667, 0.234], ["N", 0.1667, 0.6667, 0.2484], ["N", 0.3333, 1.0, 0.2484], ["N", 0.1667, 0.1667, 0.2484], ["N", 0.3333, 0.5, 0.2484], ["N", 0.5, 0.8333, 0.2484], ["N", 0.5, 0.3333, 0.2484], ["N", 0.6667, 0.6667, 0.2484], ["N", 0.8333, 1.0, 0.2484], ["N", 0.6667, 0.1667, 0.2484], ["N", 0.8333, 0.5, 0.2484], ["N", 0.0, 0.8333, 0.2484], ["N", 1.0, 0.3333, 0.2484], ["H", 0.3333, 1.0, 0.2714], ["H", 0.1667, 0.1667, 0.2714], ["H", 0.3333, 0.5, 0.2714], ["H", 0.5, 0.8333, 0.2714], ["H", 0.6667, 0.6667, 0.2714], ["H", 0.6667, 0.1667, 0.2714], ["H", 0.8333, 0.5, 0.2714], ["H", 0.0, 0.8333, 0.2714], ["H", 1.0, 0.3333, 0.2714], ["Zr", 0.3189, 0.4272, 0.6994], ["Zr", 0.0117, 0.1501, 0.812], ["Zr", 0.5643, 0.8771, 0.8151], ["O", 0.4454, 0.6907, 0.8372], ["Zr", 0.8962, 0.8834, 0.8714], ["O", 0.7074, 0.4169, 0.7233], ["Zr", 0.5671, 0.2047, 0.8078], ["Zr", 0.9957, 0.6728, 0.928], ["Zr", 0.47, 0.6878, 0.7524], ["O", 0.2215, 0.2252, 0.8008], ["O", 0.0253, 0.0235, 0.9584], ["O", 0.3548, 0.7503, 0.7878], ["O", 0.0038, 0.0013, 0.6766], ["O", 0.8281, 0.0472, 0.7884], ["O", 0.7084, 0.7715, 0.8981], ["O", 0.184, 0.727, 0.9076], ["Zr", 0.8363, 0.367, 0.705], ["O", 0.0123, 0.859, 0.906], ["O", 0.2718, 0.552, 0.7287], ["O", 0.8578, 0.171, 0.9587], ["O", 0.9721, 0.5898, 0.805], ["O", 0.6753, 0.86, 0.6717], ["O", 0.4662, 0.4678, 0.6711], ["O", 0.0207, 0.983, 0.7887], ["Zr", 0.8409, 0.8667, 0.7666], ["O", 0.5796, 0.5074, 0.8473], ["Zr", 0.7442, 0.0756, 0.8751], ["O", 0.5959, 0.0772, 0.8425], ["Zr", 0.202, 0.0246, 0.8175], ["O", 0.3936, 0.4988, 0.7792], ["N", 0.8101, 0.6729, 0.7761], ["O", 0.5735, 0.3845, 0.7863], ["O", 0.495, 0.5235, 0.9605], ["Zr", 0.5154, 0.2304, 0.7031], ["Zr", 0.356, 0.9294, 0.7614], ["O", 0.969, 0.8731, 0.7273], ["Zr", 0.3288, 0.5002, 0.9324], ["O", 0.9939, 0.5102, 0.9582], ["Zr", 0.612, 0.9789, 0.6987], ["O", 0.54, 0.9604, 0.8955], ["O", 0.152, 0.8367, 0.957], ["Mg", 0.0079, 0.6919, 0.7628], ["N", 0.554, 0.0294, 0.7844], ["Mg", 0.0993, 0.4132, 0.7511], ["O", 0.3037, 0.623, 0.6737], ["O", 0.1368, 0.3935, 0.9045], ["O", 0.3439, 0.0613, 0.7271], ["Mg", 0.6569, 0.5273, 0.7476], ["O", 0.6953, 0.8236, 0.9576], ["O", 0.7864, 0.5738, 0.9078], ["Mg", 0.0999, 0.2214, 0.8789], ["Mg", 0.8485, 1.0, 0.9414], ["Mg", 0.1692, 0.5707, 0.8842], ["N", 0.0575, 0.0517, 0.8473], ["Zr", 0.9716, 0.3464, 0.9331], ["O", 0.9654, 0.4959, 0.9003], ["Zr", 0.7479, 0.1385, 0.7611], ["O", 0.1644, 0.2583, 0.7298], ["O", 0.4949, 0.0134, 0.6715], ["N", 0.6461, 0.156, 0.7222], ["O", 0.4961, 0.9912, 0.9581], ["O", 0.3741, 0.1173, 0.783], ["Mg", 0.1826, 0.7289, 0.8182], ["N", 0.627, 0.6845, 0.7287], ["Zr", 0.9883, 0.1567, 0.7032], ["Zr", 0.3716, 0.3017, 0.77], ["O", 0.8433, 0.6732, 0.9596], ["O", 0.9162, 0.2261, 0.8467], ["Zr", 0.7541, 0.3998, 0.887], ["O", 0.9009, 0.065, 0.8986], ["Zr", 0.9512, 0.4069, 0.82], ["O", 0.1798, 0.8002, 0.7303], ["O", 0.759, 0.3959, 0.8412], ["O", 0.8379, 0.172, 0.6757], ["Zr", 0.1725, 0.029, 0.9298], ["O", 0.3471, 0.1605, 0.959], ["N", 0.5433, 0.257, 0.8945], ["O", 0.9257, 0.2702, 0.7317], ["O", 0.1783, 0.8576, 0.7876], ["O", 0.8669, 0.7335, 0.8434], ["N", 0.0847, 0.3691, 0.7958], ["O", 0.4834, 0.4996, 0.9046], ["O", 0.67, 0.3155, 0.6712], ["Zr", 0.5168, 0.1714, 0.9376], ["O", 0.9965, 0.5036, 0.6743], ["Zr", 0.4278, 0.3402, 0.8704], ["O", 0.1495, 0.5572, 0.8408], ["Zr", 0.1643, 0.6467, 0.7007], ["O", 0.8023, 0.9924, 0.726], ["O", 0.2409, 0.1924, 0.9014], ["Zr", 0.762, 0.5733, 0.817], ["O", 0.3188, 0.14, 0.6756], ["O", 0.1637, 0.8144, 0.6734], ["O", 0.6644, 0.3284, 0.9594], ["O", 0.335, 0.9963, 0.9126], ["O", 0.4424, 0.3572, 0.7268], ["Mg", 0.5359, 0.662, 0.8732], ["Zr", 0.4233, 0.0438, 0.8698], ["O", 0.4641, 0.8522, 0.7299], ["Zr", 0.6745, 0.6464, 0.9336], ["O", 0.2586, 0.8988, 0.8449], ["Zr", 0.2852, 0.4979, 0.8189], ["O", 0.1449, 0.3125, 0.6736], ["O", 0.8225, 0.6769, 0.6725], ["O", 0.7233, 0.9154, 0.8479], ["O", 0.7797, 0.292, 0.7895], ["O", 0.6295, 0.7963, 0.7837], ["O", 0.7847, 0.241, 0.9048], ["N", 0.4048, 0.1795, 0.8401], ["O", 0.159, 0.3665, 0.9594], ["Zr", 0.1649, 0.9547, 0.7026], ["O", 0.3415, 0.6699, 0.9579], ["Zr", 0.7868, 0.7959, 0.6981], ["Zr", 0.3744, 0.8252, 0.9258], ["O", 0.2688, 0.3763, 0.853], ["O", 0.0098, 0.5321, 0.7329], ["O", 0.3767, 0.6609, 0.9014]]}, "structure_after_r2scan": {"lattice_angstrom": [[9.567, 5.524, 0.0], [-9.567, 5.524, 0.0], [0.0, 0.0, 44.394]], "sites_fractional": [["Ga", 0.9975, 0.499, 0.6319], ["Ga", 0.1646, 0.8296, 0.6309], ["Ga", 0.9995, 0.9993, 0.6329], ["Ga", 0.1628, 0.3311, 0.631], ["Ga", 0.3295, 0.6593, 0.6328], ["Ga", 0.3303, 0.1634, 0.6336], ["Ga", 0.496, 0.4944, 0.6313], ["Ga", 0.6638, 0.8329, 0.6304], ["Ga", 0.4953, 0.9987, 0.6302], ["Ga", 0.6652, 0.3296, 0.6303], ["Ga", 0.8298, 0.6641, 0.6321], ["Ga", 0.8311, 0.166, 0.6328], ["N", 0.1649, 0.6637, 0.6175], ["N", 0.3285, 0.9979, 0.6171], ["N", 0.1652, 0.1647, 0.6181], ["N", 0.3297, 0.4957, 0.6168], ["N", 0.4943, 0.8288, 0.6178], ["N", 0.4969, 0.3275, 0.6174], ["N", 0.6622, 0.6642, 0.6176], ["N", 0.8344, 0.0007, 0.6178], ["N", 0.6661, 0.1628, 0.6167], ["N", 0.8318, 0.4994, 0.6174], ["N", 0.9982, 0.8326, 0.618], ["N", 0.9965, 0.3322, 0.6177], ["Ga", 0.1667, 0.6662, 0.5736], ["Ga", 0.3326, 0.0003, 0.5734], ["Ga", 0.1669, 0.1663, 0.574], ["Ga", 0.3329, 0.4997, 0.5734], ["Ga", 0.4987, 0.8323, 0.5736], ["Ga", 0.4991, 0.3321, 0.5736], ["Ga", 0.666, 0.6661, 0.5736], ["Ga", 0.8343, 0.0009, 0.5738], ["Ga", 0.6672, 0.1662, 0.5732], ["Ga", 0.8335, 0.5003, 0.5735], ["Ga", 0.9998, 0.8336, 0.5739], ["Ga", 0.9994, 0.3332, 0.5737], ["N", 0.0, 0.5, 0.5591], ["N", 0.1667, 0.8333, 0.5591], ["N", 0.0, 0.0, 0.5591], ["N", 0.1667, 0.3333, 0.5591], ["N", 0.3333, 0.6667, 0.5591], ["N", 0.3333, 0.1667, 0.5591], ["N", 0.5, 0.5, 0.5591], ["N", 0.6667, 0.8333, 0.5591], ["N", 0.5, 0.0, 0.5591], ["N", 0.6667, 0.3333, 0.5591], ["N", 0.8333, 0.6667, 0.5591], ["N", 0.8333, 0.1667, 0.5591], ["Ga", 0.0, 0.5, 0.515], ["Ga", 0.1667, 0.8333, 0.515], ["Ga", 0.0, 0.0, 0.515], ["Ga", 0.1667, 0.3333, 0.515], ["Ga", 0.3333, 0.6667, 0.515], ["Ga", 0.3333, 0.1667, 0.515], ["Ga", 0.5, 0.5, 0.515], ["Ga", 0.6667, 0.8333, 0.515], ["Ga", 0.5, 0.0, 0.515], ["Ga", 0.6667, 0.3333, 0.515], ["Ga", 0.8333, 0.6667, 0.515], ["Ga", 0.8333, 0.1667, 0.515], ["N", 0.1667, 0.6667, 0.5006], ["N", 0.3333, 1.0, 0.5006], ["N", 0.1667, 0.1667, 0.5006], ["N", 0.3333, 0.5, 0.5006], ["N", 0.5, 0.8333, 0.5006], ["N", 0.5, 0.3333, 0.5006], ["N", 0.6667, 0.6667, 0.5006], ["N", 0.8333, 1.0, 0.5006], ["N", 0.6667, 0.1667, 0.5006], ["N", 0.8333, 0.5, 0.5006], ["N", 0.0, 0.8333, 0.5006], ["N", 1.0, 0.3333, 0.5006], ["Ga", 0.1667, 0.6667, 0.4565], ["Ga", 0.3333, 1.0, 0.4565], ["Ga", 0.1667, 0.1667, 0.4565], ["Ga", 0.3333, 0.5, 0.4565], ["Ga", 0.5, 0.8333, 0.4565], ["Ga", 0.5, 0.3333, 0.4565], ["Ga", 0.6667, 0.6667, 0.4565], ["Ga", 0.8333, 1.0, 0.4565], ["Ga", 0.6667, 0.1667, 0.4565], ["Ga", 0.8333, 0.5, 0.4565], ["Ga", 0.0, 0.8333, 0.4565], ["Ga", 1.0, 0.3333, 0.4565], ["N", 0.0, 0.5, 0.4421], ["N", 0.1667, 0.8333, 0.4421], ["N", 0.0, 0.0, 0.4421], ["N", 0.1667, 0.3333, 0.4421], ["N", 0.3333, 0.6667, 0.4421], ["N", 0.3333, 0.1667, 0.4421], ["N", 0.5, 0.5, 0.4421], ["N", 0.6667, 0.8333, 0.4421], ["N", 0.5, 0.0, 0.4421], ["N", 0.6667, 0.3333, 0.4421], ["N", 0.8333, 0.6667, 0.4421], ["N", 0.8333, 0.1667, 0.4421], ["Ga", 0.0, 0.5, 0.398], ["Ga", 0.1667, 0.8333, 0.398], ["Ga", 0.0, 0.0, 0.398], ["Ga", 0.1667, 0.3333, 0.398], ["Ga", 0.3333, 0.6667, 0.398], ["Ga", 0.3333, 0.1667, 0.398], ["Ga", 0.5, 0.5, 0.398], ["Ga", 0.6667, 0.8333, 0.398], ["Ga", 0.5, 0.0, 0.398], ["Ga", 0.6667, 0.3333, 0.398], ["Ga", 0.8333, 0.6667, 0.398], ["Ga", 0.8333, 0.1667, 0.398], ["N", 0.1667, 0.6667, 0.3836], ["N", 0.3333, 1.0, 0.3836], ["N", 0.1667, 0.1667, 0.3836], ["N", 0.3333, 0.5, 0.3836], ["N", 0.5, 0.8333, 0.3836], ["N", 0.5, 0.3333, 0.3836], ["N", 0.6667, 0.6667, 0.3836], ["N", 0.8333, 1.0, 0.3836], ["N", 0.6667, 0.1667, 0.3836], ["N", 0.8333, 0.5, 0.3836], ["N", 0.0, 0.8333, 0.3836], ["N", 1.0, 0.3333, 0.3836], ["H", 0.3333, 1.0, 0.3606], ["H", 0.1667, 0.1667, 0.3606], ["H", 0.3333, 0.5, 0.3606], ["H", 0.5, 0.8333, 0.3606], ["H", 0.6667, 0.6667, 0.3606], ["H", 0.6667, 0.1667, 0.3606], ["H", 0.8333, 0.5, 0.3606], ["H", 0.0, 0.8333, 0.3606], ["H", 1.0, 0.3333, 0.3606], ["Ga", 0.0024, 0.5049, 0.0005], ["Ga", 0.1676, 0.8371, 0.9987], ["Ga", 0.0065, 0.0049, 0.9999], ["Ga", 0.1666, 0.3379, 0.0002], ["Ga", 0.336, 0.6687, 1.0], ["Ga", 0.3379, 0.17, 0.001], ["Ga", 0.5011, 0.5034, 0.0018], ["Ga", 0.6714, 0.8324, 0.9989], ["Ga", 0.5024, 0.999, 0.0004], ["Ga", 0.6717, 0.3383, 0.0008], ["Ga", 0.8383, 0.6714, 0.0013], ["Ga", 0.8366, 0.1693, 0.0001], ["N", 0.1701, 0.6714, 0.0138], ["N", 0.3355, 0.0008, 0.0144], ["N", 0.1718, 0.173, 0.0142], ["N", 0.3339, 0.5027, 0.0151], ["N", 0.505, 0.8338, 0.0139], ["N", 0.5032, 0.3369, 0.0147], ["N", 0.6699, 0.6679, 0.0152], ["N", 0.837, 0.002, 0.0139], ["N", 0.6688, 0.1676, 0.0142], ["N", 0.8368, 0.5038, 0.0151], ["N", 0.0041, 0.8385, 0.0149], ["N", 0.0004, 0.3373, 0.0148], ["Ga", 0.1672, 0.6676, 0.058], ["Ga", 0.3332, 0.9995, 0.0583], ["Ga", 0.1672, 0.1677, 0.0583], ["Ga", 0.333, 0.5003, 0.0587], ["Ga", 0.501, 0.8333, 0.0581], ["Ga", 0.5004, 0.3338, 0.0586], ["Ga", 0.6673, 0.6672, 0.0587], ["Ga", 0.8337, 1.0, 0.058], ["Ga", 0.6671, 0.1666, 0.0583], ["Ga", 0.8338, 0.5005, 0.0587], ["Ga", 0.0009, 0.8342, 0.0585], ["Ga", 0.9999, 0.3338, 0.0585], ["N", 0.0, 0.5, 0.0729], ["N", 0.1667, 0.8333, 0.0729], ["N", 0.0, 0.0, 0.0729], ["N", 0.1667, 0.3333, 0.0729], ["N", 0.3333, 0.6667, 0.0729], ["N", 0.3333, 0.1667, 0.0729], ["N", 0.5, 0.5, 0.0729], ["N", 0.6667, 0.8333, 0.0729], ["N", 0.5, 0.0, 0.0729], ["N", 0.6667, 0.3333, 0.0729], ["N", 0.8333, 0.6667, 0.0729], ["N", 0.8333, 0.1667, 0.0729], ["Ga", 0.0, 0.5, 0.117], ["Ga", 0.1667, 0.8333, 0.117], ["Ga", 0.0, 0.0, 0.117], ["Ga", 0.1667, 0.3333, 0.117], ["Ga", 0.3333, 0.6667, 0.117], ["Ga", 0.3333, 0.1667, 0.117], ["Ga", 0.5, 0.5, 0.117], ["Ga", 0.6667, 0.8333, 0.117], ["Ga", 0.5, 0.0, 0.117], ["Ga", 0.6667, 0.3333, 0.117], ["Ga", 0.8333, 0.6667, 0.117], ["Ga", 0.8333, 0.1667, 0.117], ["N", 0.1667, 0.6667, 0.1314], ["N", 0.3333, 1.0, 0.1314], ["N", 0.1667, 0.1667, 0.1314], ["N", 0.3333, 0.5, 0.1314], ["N", 0.5, 0.8333, 0.1314], ["N", 0.5, 0.3333, 0.1314], ["N", 0.6667, 0.6667, 0.1314], ["N", 0.8333, 1.0, 0.1314], ["N", 0.6667, 0.1667, 0.1314], ["N", 0.8333, 0.5, 0.1314], ["N", 0.0, 0.8333, 0.1314], ["N", 1.0, 0.3333, 0.1314], ["Ga", 0.1667, 0.6667, 0.1755], ["Ga", 0.3333, 1.0, 0.1755], ["Ga", 0.1667, 0.1667, 0.1755], ["Ga", 0.3333, 0.5, 0.1755], ["Ga", 0.5, 0.8333, 0.1755], ["Ga", 0.5, 0.3333, 0.1755], ["Ga", 0.6667, 0.6667, 0.1755], ["Ga", 0.8333, 1.0, 0.1755], ["Ga", 0.6667, 0.1667, 0.1755], ["Ga", 0.8333, 0.5, 0.1755], ["Ga", 0.0, 0.8333, 0.1755], ["Ga", 1.0, 0.3333, 0.1755], ["N", 0.0, 0.5, 0.1899], ["N", 0.1667, 0.8333, 0.1899], ["N", 0.0, 0.0, 0.1899], ["N", 0.1667, 0.3333, 0.1899], ["N", 0.3333, 0.6667, 0.1899], ["N", 0.3333, 0.1667, 0.1899], ["N", 0.5, 0.5, 0.1899], ["N", 0.6667, 0.8333, 0.1899], ["N", 0.5, 0.0, 0.1899], ["N", 0.6667, 0.3333, 0.1899], ["N", 0.8333, 0.6667, 0.1899], ["N", 0.8333, 0.1667, 0.1899], ["Ga", 0.0, 0.5, 0.234], ["Ga", 0.1667, 0.8333, 0.234], ["Ga", 0.0, 0.0, 0.234], ["Ga", 0.1667, 0.3333, 0.234], ["Ga", 0.3333, 0.6667, 0.234], ["Ga", 0.3333, 0.1667, 0.234], ["Ga", 0.5, 0.5, 0.234], ["Ga", 0.6667, 0.8333, 0.234], ["Ga", 0.5, 0.0, 0.234], ["Ga", 0.6667, 0.3333, 0.234], ["Ga", 0.8333, 0.6667, 0.234], ["Ga", 0.8333, 0.1667, 0.234], ["N", 0.1667, 0.6667, 0.2484], ["N", 0.3333, 1.0, 0.2484], ["N", 0.1667, 0.1667, 0.2484], ["N", 0.3333, 0.5, 0.2484], ["N", 0.5, 0.8333, 0.2484], ["N", 0.5, 0.3333, 0.2484], ["N", 0.6667, 0.6667, 0.2484], ["N", 0.8333, 1.0, 0.2484], ["N", 0.6667, 0.1667, 0.2484], ["N", 0.8333, 0.5, 0.2484], ["N", 0.0, 0.8333, 0.2484], ["N", 1.0, 0.3333, 0.2484], ["H", 0.3333, 1.0, 0.2714], ["H", 0.1667, 0.1667, 0.2714], ["H", 0.3333, 0.5, 0.2714], ["H", 0.5, 0.8333, 0.2714], ["H", 0.6667, 0.6667, 0.2714], ["H", 0.6667, 0.1667, 0.2714], ["H", 0.8333, 0.5, 0.2714], ["H", 0.0, 0.8333, 0.2714], ["H", 1.0, 0.3333, 0.2714], ["Zr", 0.3171, 0.4284, 0.6997], ["Zr", 0.0182, 0.1532, 0.812], ["Zr", 0.5725, 0.8811, 0.8152], ["O", 0.4527, 0.6942, 0.8371], ["Zr", 0.9016, 0.8865, 0.8713], ["O", 0.7043, 0.4192, 0.7233], ["Zr", 0.5772, 0.2089, 0.8081], ["Zr", 0.9978, 0.675, 0.9279], ["Zr", 0.4739, 0.6923, 0.7528], ["O", 0.2286, 0.2287, 0.8009], ["O", 0.0277, 0.025, 0.9584], ["O", 0.3626, 0.7561, 0.7879], ["O", 0.0035, 0.0033, 0.6762], ["O", 0.8329, 0.0494, 0.7887], ["O", 0.7135, 0.7752, 0.8984], ["O", 0.1868, 0.7291, 0.9082], ["Zr", 0.835, 0.3702, 0.7052], ["O", 0.0169, 0.8616, 0.9059], ["O", 0.2744, 0.5564, 0.729], ["O", 0.8607, 0.1736, 0.9586], ["O", 0.9775, 0.5925, 0.8048], ["O", 0.6767, 0.8612, 0.6718], ["O", 0.4632, 0.4611, 0.6713], ["O", 0.028, 0.9882, 0.7886], ["Zr", 0.8473, 0.872, 0.7668], ["O", 0.5877, 0.5079, 0.848], ["Zr", 0.7497, 0.0801, 0.8752], ["O", 0.6008, 0.0795, 0.8426], ["Zr", 0.2092, 0.029, 0.8174], ["O", 0.3998, 0.5047, 0.7799], ["N", 0.8189, 0.6794, 0.7763], ["O", 0.5847, 0.3931, 0.7873], ["O", 0.4973, 0.5246, 0.9605], ["Zr", 0.5163, 0.2369, 0.7038], ["Zr", 0.3634, 0.9361, 0.7614], ["O", 0.9719, 0.8793, 0.7271], ["Zr", 0.3317, 0.5029, 0.9322], ["O", 0.9952, 0.5112, 0.9583], ["Zr", 0.6155, 0.9837, 0.6987], ["O", 0.5461, 0.966, 0.896], ["O", 0.1539, 0.8388, 0.9572], ["Mg", 0.0142, 0.6958, 0.7631], ["N", 0.5611, 0.0324, 0.7844], ["Mg", 0.1018, 0.4129, 0.7509], ["O", 0.3032, 0.6219, 0.6737], ["O", 0.1402, 0.3978, 0.9044], ["O", 0.3472, 0.0645, 0.7271], ["Mg", 0.6647, 0.5351, 0.7482], ["O", 0.6988, 0.826, 0.9579], ["O", 0.7888, 0.5759, 0.9081], ["Mg", 0.1051, 0.225, 0.8789], ["Mg", 0.8516, 0.0022, 0.9412], ["Mg", 0.1724, 0.575, 0.8842], ["N", 0.0633, 0.0555, 0.8474], ["Zr", 0.9749, 0.3495, 0.9328], ["O", 0.9686, 0.4998, 0.9002], ["Zr", 0.7527, 0.1395, 0.7607], ["O", 0.1616, 0.2631, 0.7288], ["O", 0.4942, 0.0079, 0.6712], ["N", 0.6481, 0.1615, 0.7222], ["O", 0.4976, 0.9919, 0.9583], ["O", 0.3852, 0.124, 0.783], ["Mg", 0.1892, 0.7336, 0.818], ["N", 0.6308, 0.688, 0.7289], ["Zr", 0.9882, 0.1596, 0.7026], ["Zr", 0.3835, 0.3097, 0.7716], ["O", 0.8451, 0.6742, 0.9599], ["O", 0.9227, 0.2291, 0.8465], ["Zr", 0.758, 0.404, 0.8866], ["O", 0.9048, 0.0674, 0.8986], ["Zr", 0.958, 0.4099, 0.82], ["O", 0.1844, 0.8041, 0.73], ["O", 0.7645, 0.3959, 0.8407], ["O", 0.8356, 0.1719, 0.6754], ["Zr", 0.176, 0.0317, 0.9297], ["O", 0.3502, 0.1613, 0.9591], ["N", 0.548, 0.2588, 0.8944], ["O", 0.9274, 0.2744, 0.7311], ["O", 0.1853, 0.8624, 0.7874], ["O", 0.8719, 0.7349, 0.8439], ["N", 0.0905, 0.3719, 0.7957], ["O", 0.4866, 0.5035, 0.9045], ["O", 0.6689, 0.317, 0.6712], ["Zr", 0.5204, 0.1728, 0.9374], ["O", 0.9961, 0.5039, 0.6741], ["Zr", 0.4335, 0.3443, 0.8702], ["O", 0.1555, 0.5619, 0.8406], ["Zr", 0.1643, 0.6485, 0.7007], ["O", 0.804, 0.9967, 0.7259], ["O", 0.245, 0.1964, 0.902], ["Zr", 0.7707, 0.5766, 0.8168], ["O", 0.3197, 0.1405, 0.6755], ["O", 0.1623, 0.815, 0.6732], ["O", 0.6656, 0.3289, 0.9597], ["O", 0.3389, 0.9991, 0.9126], ["O", 0.4383, 0.3579, 0.7277], ["Mg", 0.5397, 0.6676, 0.8739], ["Zr", 0.4279, 0.0466, 0.8697], ["O", 0.4711, 0.8574, 0.7303], ["Zr", 0.6774, 0.6484, 0.9336], ["O", 0.2628, 0.902, 0.845], ["Zr", 0.291, 0.503, 0.8192], ["O", 0.1448, 0.3146, 0.6731], ["O", 0.8213, 0.6775, 0.6727], ["O", 0.7295, 0.9192, 0.8481], ["O", 0.7865, 0.2944, 0.7889], ["O", 0.6355, 0.7988, 0.7837], ["O", 0.7894, 0.2451, 0.9045], ["N", 0.4113, 0.1832, 0.8401], ["O", 0.1622, 0.3695, 0.9594], ["Zr", 0.1688, 0.9577, 0.7028], ["O", 0.344, 0.6721, 0.958], ["Zr", 0.7883, 0.7983, 0.6984], ["Zr", 0.3781, 0.8281, 0.9257], ["O", 0.2746, 0.3808, 0.853], ["O", 0.0102, 0.5358, 0.7325], ["O", 0.3801, 0.6642, 0.9013]]}, "definitions": "The barrier for holes is the channel's valence edge less the insulator's, and that for electrons is the insulator's conduction edge less the channel's. By our own rule, the glass's valence edge passes over one filled level for every 20 anions, which in oxides usually puts it 0.2 to 0.7 eV under the highest, and with nitrogen can put it further. Its conduction edge passes over up to as many empty levels that are spread over fewer than ten atoms.", "run_times": ["r²SCAN and HSE06 on the channel's crystal (4 atoms): 11 s on 16 vCPUs (Intel Xeon).", "melt, quench and vibrations of the glass with PET-MAD, 6 runs (106 atoms): 839 to 1,718 s each on 4 vCPUs (AMD EPYC, Intel Xeon).", "r²SCAN relaxation of the glass in the DFT code, 6 runs (106 atoms): 170 to 974 s each on 16 vCPUs (AMD EPYC, Intel Xeon).", "levels of the glass in the DFT code, once with HSE06 and twice with dielectric-dependent PBE0, 6 runs (106 atoms): 231 to 317 s each on 16 vCPUs (AMD EPYC).", "melt and quench of the insulator on the channel with PET-MAD, 10 runs (285 atoms): 745 to 1,762 s each on 16 vCPUs (AMD EPYC, Intel Xeon).", "r²SCAN relaxation of the stack in the DFT code, 10 runs (375 atoms): 302 to 993 s each on 16 vCPUs (AMD EPYC, Intel Xeon)."]}